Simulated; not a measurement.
{"formula": "CdAs2", "space_group": "I4_122", "property": "surface energy and band edges", "of": {"face": "(1 0 0)", "terminations": ["As, with 2 Cd at 0.48 Å beneath it as cut", "2 As, with As at 1.51 Å beneath it as cut"]}, "method": {"name": "r²SCAN+rVV10 on a slab, with HSE06 for the band edges that are marked so", "program": "dft", "known_error": "In our tests on ten faces, ionisation energies were on average 0.4 eV off in HSE06 and 0.8 in r²SCAN, and up to 1.1 and 1.7 too low (MgO), and seven faces' affinities 0.3 and 0.4 eV off on average, and up to 0.9 and 1.2; the surface energy is untested."}, "notes": ["The band edges are the crystal's own, and leave out the face's states in the gap, which either side may hold.", "The cut breaks 5.3 As–As (2.44 Å) and 5.3 Cd–As (2.70 Å) bonds per nm², for the two new faces together.", "The slab's two sides differ, so its energy and stress are their means, and any pair of numbers is in the order of the terminations.", "The slab is bare and stoichiometric. A learned potential (PET-OMat) chose its cut and starting positions, from which r²SCAN+rVV10 relaxed it, with its middle held. A reconstruction may have been missed."], "caution": "Some of these results are doubtful; see the notes after them.", "values": {"mean_surface_energy_J_per_m2": 0.68, "ionisation_energy_eV": [5.34, 5.37], "electron_affinity_eV": [4.72, 4.75], "ionisation_energy_hse06_eV": [5.5, 5.51], "electron_affinity_hse06_eV": [4.57, 4.59], "filled_surface_states_above_valence_top_eV": 0.15, "empty_surface_states_below_conduction_bottom_eV": 0.16, "mean_tensile_surface_stress_averaged_over_directions_N_per_m": 0.7, "outer_atoms_move_out_from_slab_middle_A": [{"As": {"least": -0.54, "greatest": 0.91}}, {"As": {"least": -0.07, "greatest": 0.34}}]}, "structure": {"cell": {"a": 7.98, "c": 4.693}, "sites": [["Cd", "4a", 0, 0, 0], ["As", "8f", 0.4397, 0.25, 0.125]], "relaxed_in": "r²SCAN+rVV10", "starting_structure": "a calculated one from the Materials Project", "slab": {"atoms": 72, "thickness_A": 23.9, "surface_cell": {"a": 7.98, "b": 9.39, "gamma": 90.0}}}, "ground_state": {"method": "r²SCAN+rVV10", "program": "dft", "energy_above_hull_meV_per_atom": 0, "magnetic_order": "none"}, "notes_on_the_results": {"notes": ["Relaxing forms new As–As bonds of 2.46 Å in place of severed ones, and doubles the face's cell.", "It moves As atoms by up to 1.9 Å, so the values are of a face that has rearranged, and may no longer end as it was cut.", "Another cut of this face gives 0.79 J/m².", "The remaining notes are on the crystal's structure and ground state.", "At its size, the gap in r²SCAN+rVV10 is typically 20 to 40% too narrow, by our tests, and can be under half the real one."]}, "run_times": {"this_property": ["The learned potential PET-OMat, first guess at the structure, which DFT may not use (6 atoms): 8 s on 4 vCPUs (Intel Xeon).", "The learned potential PET-OMat, screening and relaxations of candidate slabs, 3 runs (at most 128 atoms): from 26 s (1 face) to 3.8 min (13 faces) on 16 vCPUs, summing to 4.7 min.", "r²SCAN+rVV10 single point, 28 runs: from 25 s (12 atoms, 120 k-points) to 26 min (60 atoms, 30 k-points, cell with vacuum) on 16 vCPUs, summing to 2.0 h.", "r²SCAN+rVV10 single point, 4 runs: from 14 s (6 atoms, 240 k-points) to 2.7 min (6 atoms, 1,242 k-points) on 4 vCPUs, summing to 4.3 min.", "r²SCAN+rVV10 single point, 3 runs (cell with vacuum): from 7.2 min (72 atoms, 42 k-points) to 23 min (84 atoms, 30 k-points) on 32 vCPUs (AMD EPYC), summing to 39 min.", "r²SCAN+rVV10 relaxation in a fixed cell, 14 runs (cell with vacuum): from 3.6 min (48 atoms, 10 k-points, 3 steps) to 2.2 h (84 atoms, 12 k-points, 4 steps) on 16 vCPUs, summing to 4.7 h.", "r²SCAN+rVV10 single point with band energies, 5 runs (cell with vacuum): from 6.2 min (48 atoms, 18 k-points, bands at 18 k-points) to 44 min (72 atoms, 12 k-points, bands at 17 k-points) on 16 vCPUs, summing to 94 min.", "r²SCAN+rVV10 single point with band energies (6 atoms, 6×6×6 k-mesh, bands at 1 k-point): 7 s on 4 vCPUs (AMD EPYC).", "HSE06 single point with band energies (6 atoms, 6×6×6 k-mesh, bands at 3 k-points): 2.0 min on 16 vCPUs (AMD EPYC).", "HSE06 single point, 3 runs (cell with vacuum): from 23 min (30 atoms, 12 k-points) to 53 min (36 atoms, 8 k-points) on 16 vCPUs, summing to 1.7 h.", "HSE06 single point, 3 runs (6 k-points, cell with vacuum): from 19 min (48 atoms) to 45 min (60 atoms) on 32 vCPUs (AMD EPYC), summing to 99 min.", "Together these used 236 vCPU-hours.", "These runs were for 6 cuts of its faces together."]}}